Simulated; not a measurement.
{"formula": "RuOF2", "space_group": "P2_1", "property": "a calculation that gave no result", "of": {"calculation": "a fit to the energies of spin orders", "settings": {"transition": "Néel"}}, "method": {"name": "a fit to the energies of spin orders, for the crystal as relaxed in r²SCAN", "program": "The DFT code for the ground state"}, "notes": ["The remaining notes are on the crystal's structure and ground state.", "r²SCAN can choose the wrong magnetic order, or give one to a crystal that really has none."], "caution": "Some of these results are doubtful; see the notes after them.", "structure": {"cell": {"a": 4.796, "b": 7.172, "c": 5.422, "beta": 100.87}, "sites": [["Ru", "2a", -0.0001, 0, 0.1961], ["Ru", "2a", 0.4712, 0.2014, 0.5834], ["O", "2a", 0.2135, 0.301, 0.7497], ["O", "2a", 0.3249, 0.9401, 0.4465], ["F", "2a", 0.1871, 0.6145, 0.5414], ["F", "2a", 0.2045, 0.9442, 0.9467], ["F", "2a", 0.2363, 0.2438, 0.2438], ["F", "2a", 0.2998, 0.6133, 0.0879]], "relaxed_in": "r²SCAN", "starting_structure": "a calculated one from the Open Quantum Materials Database"}, "ground_state": {"method": "r²SCAN", "program": "dft", "energy_above_hull_meV_per_atom": 91, "magnetic_order": "antiferromagnetic"}, "notes_on_the_results": {"notes": ["Those differ slightly, which adds to the error of any difference between the runs, and can by itself fail a check.", "The calculation in r²SCAN gave no ordering temperature. The couplings were to be fitted to the energies of collinear orders. 14 runs were made, in cells of up to 32 atoms, of which 8 are left out, for moments that changed their sizes or directions. The k-meshes have 48 to 108 points. That leaves too few to fix the couplings, so there are no values. Spins that turn over or change size with their order don't follow a Heisenberg model.", "The remaining notes are on the crystal's structure and ground state.", "Another structure of this formula, one from OQMD in space group Immm, lies 70 meV per atom below the crystal.", "Without a U, the gap in r²SCAN of a compound with moments on an open d shell can be several times too narrow.", "The ground state leaves out spin–orbit coupling, which is strong on Ru, and can change or remove the moments, and with them the order and any gap."]}, "run_times": {"this_calculation": ["r²SCAN single point, 6 runs (spin-polarised): from 9 s (32 atoms, 48 k-points) to 25 s (32 atoms, 60 k-points) on 16 vCPUs, summing to 92 s.", "r²SCAN single point, 16 runs (spin-polarised): from 40 s (32 atoms, 54 k-points) to 6.5 min (32 atoms, 60 k-points) on 16 vCPUs, summing to 44 min.", "Together these used 12 vCPU-hours."]}}